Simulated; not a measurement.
{"formula": "Ti3CoNi2", "space_group": "P-3m1", "property": "a calculation that gave no result", "of": {"calculation": "the spins' linear response", "settings": {"transition": "Curie", "functional": "r2SCAN"}}, "method": {"name": "the spins' linear response, for the crystal as relaxed in r²SCAN", "program": "dft"}, "notes": ["The remaining notes are on the crystal's structure and ground state.", "r²SCAN puts the magnetic metals Cr, Fe and Co too low in energy beside many of their compounds, so one that has been made can seem unstable, most of all where that element is among its competing phases.", "r²SCAN can give a metal moments that are too large, or that the real one lacks, and can choose the wrong order."], "structure": {"cell": {"a": 4.237, "c": 10.372}, "sites": [["Ti", "2c", 0, 0, 0.2484], ["Ti", "2d", "1/3", "2/3", 0.0849], ["Ti", "2d", "1/3", "2/3", 0.5872], ["Co", "2d", "1/3", "2/3", 0.8353], ["Ni", "1a", 0, 0, 0], ["Ni", "1b", 0, 0, 0.5], ["Ni", "2d", "1/3", "2/3", 0.3394]], "relaxed_in": "r²SCAN", "starting_structure": "a calculated one from the Alexandria database"}, "ground_state": {"method": "r²SCAN", "program": "dft", "energy_above_hull_meV_per_atom": 59, "magnetic_order": "ferrimagnetic"}, "notes_on_the_results": {"notes": ["The calculation in r²SCAN gave no ordering temperature. The response couldn't be completed, as happens where a moment dies on the finer mesh or the state is unstable, so there are no values."]}, "run_times": {"this_calculation": ["r²SCAN single point (12 atoms, 144 k-points, spin-polarised, light settings): 15 s on 4 vCPUs (AMD EPYC).", "r²SCAN single point with exchange couplings, stopped by an error (12 atoms, 576 k-points, spin-polarised): 4.2 min on 16 vCPUs (AMD EPYC).", "Together these used 69 vCPU-minutes."]}}